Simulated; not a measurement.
{"formula": "Gd4CoCd", "space_group": "F-43m", "property": "Mössbauer parameters", "of": {"nucleus": "155Gd"}, "method": {"name": "r²SCAN", "program": "dft", "known_error": "In our tests its isomer shifts missed 17 measured ones by 0.02 mm/s on average, of a range of 0.7."}, "notes": ["The parameters are for atoms at rest. Velocities are for the γ ray of 86.5 keV. The coupling is eQVzz, for the ground level's tabulated quadrupole moment Q of +1270 mb (Stone, IAEA, INDC(NDS)-0833, 2021). A site's number counts its element's sites in the structure's order.", "The isomer shift is against a source in SmPd₃, from the density at the nucleus by a straight line that is fitted to the measured shifts of 17 sites. Thirteen of those sites are in closely related silicides, and none is in an oxide. In our tests on three metals, Vzz was 0.4 to 1.6 times the measured one.", "Spin–orbit coupling is left out, which can move the gradients at and beside Gd. In our tests it moved some heavy elements' by next to nothing, and Bi's in Bi₂Se₃ by over half.", "The gradients are those of the magnetic state, whose order, uneven filling of the orbitals or slight distortion can give a site a gradient or an asymmetry that the structure's symmetry forbids.", "A range runs over a site's atoms, which the magnetic state makes differ.", "The remaining notes are on the crystal's structure and ground state.", "r²SCAN can give a metal moments that are too large, or that the real one lacks, and can choose the wrong order."], "caution": "The crystal's structure or ground state is in some doubt; see the notes after the results.", "structure": {"cell": {"a": 13.612}, "sites": [["Gd", "16e", 0.0963, 0.0963, 0.0963], ["Gd", "24f", 0.3123, 0, 0], ["Gd", "24g", 0.5598, 0.25, 0.25], ["Co", "16e", 0.8894, 0.8894, 0.8894], ["Cd", "16e", 0.3293, 0.3293, 0.3293]], "relaxed_in": "r²SCAN", "starting_structure": "a calculated one from the Open Quantum Materials Database"}, "values": {"sites": {"Gd1": {"isomer_shift_mm_per_s": {"from": 0.06, "to": 0.08}, "quadrupole_coupling_mm_per_s": {"from": -2.24, "to": -1.11}, "Vzz_1e21_V_per_m2": {"from": -5.09, "to": -2.53}, "asymmetry": {"from": 0.0, "to": 0.36}}, "Gd2": {"isomer_shift_mm_per_s": 0.12, "quadrupole_coupling_mm_per_s": {"from": -1.61, "to": -1.4}, "Vzz_1e21_V_per_m2": {"from": -3.66, "to": -3.17}, "asymmetry": {"from": 0.17, "to": 0.64}, "Vzz_axis": "towards a neighbouring Cd"}, "Gd3": {"isomer_shift_mm_per_s": 0.09, "quadrupole_coupling_mm_per_s": {"from": -2.4, "to": -1.83}, "Vzz_1e21_V_per_m2": {"from": -5.46, "to": -4.15}, "asymmetry": {"from": 0.17, "to": 0.49}}}, "mean_isomer_shift_mm_per_s": 0.09}, "ground_state": {"method": "r²SCAN", "program": "dft", "energy_above_hull_meV_per_atom": 0, "magnetic_order": "antiferromagnetic"}, "notes_on_the_results": {"notes": ["No hyperfine field is given, since in our tests at Eu and Gd its contact part was 3 to 8 times the whole measured field.", "The remaining notes are on the crystal's structure and ground state.", "In its magnetic order, a distortion strains the crystal by up to 0.8% and shifts atoms by up to 0.05 Å, which is averaged out in the structure that is given."]}, "run_times": {"this_property": ["r²SCAN single point with electric field gradients, 2 runs (48 atoms, spin-polarised): 8.9 min (49 k-points) and 31 min (108 k-points) on 16 vCPUs (AMD EPYC)."]}}